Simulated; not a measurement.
{"material": "amorphous La₅₈Hf₃₆Si₆ oxide", "family": "amorphous high-κ oxides", "design": {"base": "La", "second": "Hf", "second_percent": 36, "third": "Si", "third_percent": 6, "fourth": null, "fourth_percent": 0, "nitrogen": 0}, "nominal_atomic_percent": {"Hf": 13.28, "La": 21.4, "O": 63.1, "Si": 2.21}, "method": "One cell of this glass, which learned potentials quenched from the melt and DFT then relaxed. One cell's values scatter about the glass's. Springs kept the hot anions from pairing. So fast a quench leaves more disorder than a real glass has, and the composition may really crystallise or unmix. VASP then calculated the cells in r²SCAN+rVV10 at one k-point, without spin. A cell counts as relaxed if no force is over 0.15 eV/Å. A learned potential proposes how the ions follow a strain or a field, and directions in which it slides are pinned. That can leave one cell's modulus a fifth too high. The moduli are Voigt's averages, an upper bound. Neighbours are counted within 1.32 times the cation's usual distance to its three nearest anions, and their means are over the cations. The mean bond length averages each kind of bond's median. The formation energy is from the elements' crystals and molecules, whose runs had their own cutoff and k-meshes, with no correction. The electrons' responses are plain r²SCAN's. The spectrum is of independent electrons on a finer mesh, with the empty bands raised by HSE06's shift. Tauc's line is fitted where α is 30,000 to 200,000 per cm, and no gap is given where it ends well below the cells' lowest transitions. The index is at 633 nm, from ε∞ in a finite field, with that spectrum's dispersion.", "check_against_measurements": {"summary": "Against measurements on dense films and bulk glasses of oxides and oxynitrides, this method's mean error, and its root-mean-square error in a change, were: density 1% low and 5% (45 cases); Young's modulus 18% low and 21% (29 cases); index 1% high and 3% (34 cases); dielectric constant κ 3% low and 37% (76 cases); Tauc gap 13% low and 23% (31 cases, and 1 with no value). Over amorphous materials of all sorts, they were 1% high and 2% for 50 bond lengths, and 1% high and 13% for 53 coordination numbers. No formation energy or thermal conductivity was compared.", "properties": {"density": {"bar": "met", "least_change_taken_as_resolved": "12%"}, "Young's modulus": {"bar": "missed, with an error in a change of 21% (23% among films), against a bar of 11% and 64% for predicting no change", "least_change_taken_as_resolved": "26%"}, "refractive index": {"bar": "missed, with an error in a change of 4.1% among films, against a bar of 3.5% and 19% for predicting no change", "least_change_taken_as_resolved": "7%"}, "dielectric constant κ": {"bar": "missed, with an error in a change of 37% (45% among films), against a bar of 15% and 90% for predicting no change", "least_change_taken_as_resolved": "57%"}, "Tauc gap": {"bar": "missed, with an error in a change of 23%, against a bar of 9% and 39% for predicting no change", "least_change_taken_as_resolved": "26%"}, "mean bond length": {"bar": "missed, with an error in a change of 2.7% among films, against a bar of 2% and 22% for predicting no change", "least_change_taken_as_resolved": "4%"}, "mean coordination number": {"bar": "missed, with an error in a change of 13% (15% among films), against a bar of 10% and 69% for predicting no change", "least_change_taken_as_resolved": "17%"}}}, "known_limit": "In the comparison with measurements, five of nine films with much La or Zr had a calculated κ of 1.6 to 1.8 times the measured one, though two of LaLuO₃ had a third too little. So a rise in κ that comes from adding either may not be real.", "atoms_in_the_cell": {"Hf": 14, "La": 22, "O": 65, "Si": 2}, "density_g_per_cm3": 7.066, "youngs_modulus_gpa": 82.823, "mean_coordination": 6.579, "mean_bond_length_angstrom": 2.33, "formation_energy_ev_per_atom": -3.703, "bulk_modulus_gpa": 84.683, "shear_modulus_gpa": 30.974, "failures": [], "structure_from_the_learned_potential": {"cubic_cell_side_angstrom": 11.675, "positions_angstrom": {"Hf": [[6.654, 2.272, 6.113], [2.772, 1.045, 6.831], [1.957, 6.206, 6.494], [0.36, 7.777, 10.117], [8.618, 6.025, 10.499], [3.148, 6.607, 9.953], [0.507, 1.786, 8.782], [6.479, 8.371, 10.435], [11.04, 5.308, 8.264], [0.304, 9.499, 1.851], [7.48, 8.369, 4.49], [3.454, 7.615, 3.785], [7.742, 5.185, 7.341], [1.637, 10.78, 10.302]], "La": [[4.986, 10.955, 4.995], [8.962, 8.231, 1.36], [3.252, 3.982, 4.057], [3.559, 2.272, 11.124], [4.396, 3.963, 8.049], [10.855, 2.958, 5.535], [10.544, 0.981, 1.209], [9.033, 11.275, 4.071], [10.653, 6.862, 4.847], [9.013, 4.468, 1.821], [2.018, 0.319, 3.482], [7.916, 2.565, 9.842], [0.838, 6.322, 1.64], [9.651, 10.759, 10.274], [5.41, 5.271, 0.686], [1.685, 9.537, 7.072], [5.302, 7.712, 6.951], [5.395, 11.442, 9.013], [8.795, 8.372, 7.651], [6.234, 1.931, 2.528], [6.45, 5.365, 4.31], [4.109, 10.141, 1.089]], "O": [[0.205, 4.948, 6.408], [1.963, 6.19, 4.352], [3.007, 1.764, 4.919], [3.902, 4.737, 10.371], [2.27, 8.71, 9.771], [3.158, 7.937, 5.847], [9.067, 4.593, 8.98], [5.749, 5.359, 6.644], [4.85, 1.718, 6.925], [10.199, 10.29, 0.947], [1.699, 4.029, 2.215], [2.03, 8.21, 2.283], [3.897, 9.602, 3.44], [7.801, 4.365, 11.357], [8.826, 1.503, 2.664], [0.745, 1.837, 6.749], [7.577, 0.941, 7.659], [10.314, 6.89, 9.448], [6.609, 9.659, 5.792], [9.841, 6.112, 0.487], [7.718, 9.642, 2.957], [10.979, 7.949, 2.781], [3.499, 11.492, 10.607], [2.962, 4.476, 6.256], [6.766, 3.463, 7.965], [0.4, 0.727, 10.601], [6.31, 9.171, 8.608], [2.037, 11.14, 5.535], [8.303, 6.718, 3.36], [2.612, 2.214, 8.665], [7.293, 6.618, 8.957], [8.538, 8.695, 10.465], [11.59, 8.211, 0.29], [5.49, 7.575, 4.436], [1.564, 11.532, 8.364], [11.532, 11.018, 3.116], [3.963, 10.929, 7.234], [1.669, 10.617, 0.766], [8.896, 1.009, 11.283], [4.63, 3.126, 1.213], [0.445, 7.764, 6.308], [4.377, 0.358, 2.331], [7.492, 7.024, 6.156], [6.846, 0.776, 4.722], [7.204, 6.933, 0.145], [1.102, 6.405, 8.574], [1.588, 6.388, 11.17], [9.618, 6.067, 6.951], [10.067, 1.311, 8.525], [5.524, 1.884, 10.112], [11.599, 9.665, 9.54], [11.024, 4.582, 3.452], [5.962, 10.063, 11.273], [9.291, 10.623, 7.82], [4.685, 7.407, 10.92], [11.663, 3.635, 9.118], [8.133, 3.815, 5.746], [6.858, 4.218, 2.324], [3.579, 6.432, 8.014], [0.294, 2.145, 3.485], [9.597, 0.93, 5.94], [4.268, 5.954, 2.789], [5.588, 3.164, 4.557], [9.303, 8.868, 5.281], [11.071, 3.286, 1.213]], "Si": [[0.235, 3.487, 2.577], [9.144, 0.508, 7.436]]}}, "structure_relaxed_by_dft": {"cubic_cell_side_angstrom": 11.605, "positions_angstrom": {"Hf": [[6.632, 2.254, 6.076], [2.741, 1.023, 6.773], [1.948, 6.142, 6.453], [0.356, 7.735, 10.021], [8.572, 5.991, 10.439], [3.125, 6.562, 9.908], [0.513, 1.803, 8.757], [6.424, 8.311, 10.384], [10.975, 5.265, 8.215], [0.289, 9.434, 1.828], [7.454, 8.329, 4.469], [3.357, 7.585, 3.763], [7.696, 5.165, 7.29], [1.638, 10.714, 10.248]], "La": [[5.041, 10.822, 4.954], [8.865, 8.18, 1.358], [3.216, 3.896, 3.968], [3.56, 2.241, 11.102], [4.368, 3.92, 8.012], [10.791, 2.904, 5.448], [10.533, 0.992, 1.174], [9.07, 11.175, 4.016], [10.605, 6.771, 4.81], [8.948, 4.385, 1.828], [2.061, 0.203, 3.46], [7.874, 2.544, 9.78], [0.735, 6.27, 1.582], [9.588, 10.66, 10.235], [5.374, 5.23, 0.7], [1.623, 9.479, 7.05], [5.256, 7.691, 6.924], [5.346, 11.404, 8.892], [8.754, 8.337, 7.583], [6.226, 1.884, 2.546], [6.35, 5.37, 4.287], [4.108, 10.038, 1.04]], "O": [[0.181, 4.884, 6.359], [1.869, 6.174, 4.307], [3.069, 1.675, 4.852], [3.901, 4.711, 10.337], [2.277, 8.67, 9.719], [3.1, 7.865, 5.829], [9.025, 4.556, 8.92], [5.706, 5.345, 6.594], [4.845, 1.636, 6.909], [10.095, 10.239, 0.975], [1.716, 4.066, 2.109], [2.004, 8.138, 2.209], [3.676, 9.621, 3.472], [7.733, 4.33, 11.299], [8.844, 1.611, 2.65], [0.747, 1.876, 6.723], [7.528, 0.922, 7.656], [10.251, 6.842, 9.382], [6.677, 9.605, 5.862], [9.797, 6.07, 0.495], [7.619, 9.634, 2.958], [10.889, 7.914, 2.762], [3.512, 11.391, 10.537], [2.946, 4.422, 6.177], [6.714, 3.443, 7.902], [0.397, 0.731, 10.569], [6.224, 9.14, 8.576], [1.832, 11.119, 5.562], [8.233, 6.692, 3.344], [2.624, 2.218, 8.623], [7.22, 6.573, 8.906], [8.496, 8.582, 10.391], [11.476, 8.217, 0.245], [5.421, 7.69, 4.392], [1.585, 11.497, 8.347], [11.444, 10.962, 3.097], [3.915, 10.794, 7.118], [1.659, 10.594, 0.785], [8.857, 0.988, 11.198], [4.522, 3.12, 1.324], [0.397, 7.693, 6.313], [4.434, 0.311, 2.25], [7.441, 6.969, 6.088], [6.846, 0.763, 4.68], [7.146, 6.88, 0.169], [1.114, 6.353, 8.517], [1.544, 6.35, 11.087], [9.553, 6.06, 6.914], [10.022, 1.351, 8.466], [5.513, 1.894, 10.068], [11.546, 9.618, 9.413], [10.979, 4.551, 3.395], [6.0, 9.997, 11.264], [9.271, 10.563, 7.79], [4.625, 7.405, 10.915], [0.027, 3.644, 9.144], [8.111, 3.788, 5.707], [6.801, 4.188, 2.337], [3.566, 6.358, 7.977], [0.416, 2.138, 3.403], [9.522, 0.918, 5.897], [4.259, 5.923, 2.834], [5.548, 3.134, 4.567], [9.284, 8.849, 5.211], [11.033, 3.286, 1.14]], "Si": [[0.277, 3.475, 2.503], [9.097, 0.512, 7.406]]}}, "run_times": ["melt and quench on the learned potential PET-MAD-S 1.6 (with VASP's single points, to correct its pressure), 6 runs (98 to 103 atoms): 9,522 to 21,908 s each on 4 vCPUs (AMD EPYC).", "r²SCAN+rVV10 relaxation in VASP, 6 runs (98 to 103 atoms): 723 to 6,860 s each on 16 vCPUs (AMD EPYC).", "r²SCAN response to a field in VASP, 4 runs (98 to 103 atoms): 1,515 to 4,076 s each on 16 vCPUs (AMD EPYC, Intel Xeon).", "r²SCAN+rVV10 force constants in VASP, 4 runs (98 to 103 atoms): 2,020 to 4,034 s each on 16 vCPUs (AMD EPYC).", "r²SCAN+rVV10 elastic constants in VASP, 5 runs (98 to 103 atoms): 1,811 to 5,356 s each on 16 vCPUs (AMD EPYC, Intel Xeon).", "HSE06 levels in VASP, 4 runs (98 to 103 atoms): 492 to 746 s each on 16 vCPUs (AMD EPYC).", "r²SCAN optical spectrum in VASP, 4 runs (98 to 103 atoms): 1,123 to 1,814 s each on 16 vCPUs (AMD EPYC).", "r²SCAN+rVV10 elastic constants in VASP, with no result: 3,551 s on 16 vCPUs (AMD EPYC)."]}